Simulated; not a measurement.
{"formula": "Zr5In6", "space_group": "Immm", "property": "Bader charges", "method": {"name": "r²SCAN, with Bader's analysis of the density", "program": "our DFT code", "known_error": "In our tests on over 100 crystals, our DFT code's and VASP's mean charges of an element differed by 0.01 e in the median, and by about 0.3 e at most, in perchlorates, where our DFT code's match a calculation with all the electrons."}, "notes": ["Sites are numbered by element in the order of the structure's list, and are given only where an element's atoms differ by 0.05 e or more.", "A Bader charge is not an oxidation state: in a salt it's usually smaller, and in an alloy it also counts how the atoms share the space.", "Our own script averages the atoms' charges, and gives any maximum of the density on a bond between two like atoms of a non-metal or metalloid to those atoms.", "Electrons between the atoms, as in an electride, count as an atom's unless the density has a maximum there."], "caution": "The crystal's structure or ground state is in some doubt; see the notes after the results.", "values": {"mean_charges_e": {"Zr": 0.89, "In": -0.74}, "charges_of_unlike_sites_e": {"Zr1": 0.87, "Zr2": 0.94, "Zr3": 0.85, "In1": -0.59, "In2": -0.82}, "mean_basin_volumes_Å3": {"Zr": 18.6, "In": 26.3}}, "structure": {"cell": {"a": 4.85, "b": 7.353, "c": 14.051}, "sites": [["Zr", "2a", 0, 0, 0], ["Zr", "4i", 0, 0, 0.2958], ["Zr", "4j", 0.5, 0, 0.1476], ["In", "4h", 0, 0.197, 0.5], ["In", "8l", 0, 0.2881, 0.1484]], "relaxed_in": "r²SCAN", "starting_structure": "a calculated one from the Alexandria database"}, "ground_state": {"method": "r²SCAN", "program": "our DFT code", "energy_above_hull_meV_per_atom": 101, "magnetic_order": "none", "kind_of_order_is_decided_in_this_method": false}, "notes_on_the_results": {"notes": ["The remaining notes are on the crystal's structure and ground state.", "The magnetic order is undecided, since the lowest states are too close to rank with confidence."]}, "run_times": {"this_property": ["Our DFT code, r²SCAN single point with Bader charges (11 atoms, 360 k-points): 87 s on 4 vCPUs (Intel Xeon)."]}}